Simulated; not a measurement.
{"formula": "NaCeP2Se6", "space_group": "P2_1/c", "property": "relaxed structure and ground state", "method": {"name": "PBE", "program": "dft", "in_general": "The crystal is relaxed with density functional theory in a plane-wave PAW code, using PBE, a GGA functional, with spin. DFT starts from a learned potential's guess (PET-MAD or PET-OMat) where that lies near the starting structure, and from the starting structure too where the guess goes far. A few collinear magnetic orders are tried wherever a moment survives, and the relaxation keeps the starting symmetry unless such an order lowers it. All this is at 0 K, for perfectly ordered crystals, without zero-point energy, spin–orbit coupling, a Hubbard U or long-range dispersion forces."}, "notes": ["Ce's 4f electrons are in the valence. Functionals often place such levels poorly, and we haven't tested PBE on them."], "structure": {"cell": {"a": 12.527, "b": 7.823, "c": 11.808, "beta": 112.89}, "sites": [["Na", "4e", 0.1486, 0.1089, 0.364], ["Ce", "4e", 0.3449, 0.6062, 0.5848], ["P", "4e", 0.1988, 0.6146, 0.2404], ["P", "4e", 0.3224, 0.0962, 0.7422], ["Se", "4e", 0.0968, 0.5066, 0.3378], ["Se", "4e", 0.1199, 0.7053, 0.0489], ["Se", "4e", 0.2103, 0.2099, 0.1173], ["Se", "4e", 0.3145, 0.6807, 0.8497], ["Se", "4e", 0.4094, 0.1916, 0.933], ["Se", "4e", 0.4502, 0.5311, 0.1809]], "relaxed_in": "PBE", "starting_structure": "a measured one from the Crystallography Open Database", "before_relaxation": {"space_group": "P2_1/c", "cell": {"a": 12.142, "b": 7.698, "c": 11.74, "beta": 111.55}, "sites": [["Na", "4e", 0.1402, 0.1071, 0.3767], ["Ce", "4e", 0.3431, 0.6059, 0.5885], ["P", "4e", 0.1934, 0.6123, 0.249], ["P", "4e", 0.3186, 0.0991, 0.7478], ["Se", "4e", 0.0863, 0.5017, 0.3432], ["Se", "4e", 0.1132, 0.7015, 0.0594], ["Se", "4e", 0.2031, 0.2074, 0.1269], ["Se", "4e", 0.3101, 0.6794, 0.8541], ["Se", "4e", 0.4062, 0.1951, 0.9365], ["Se", "4e", 0.4485, 0.5257, 0.182]]}}, "values": {"volume_Å3_per_atom": 26.65, "density_g_per_cm3": 4.35, "formation_energy_eV_per_atom": -0.76, "band_gap_eV": 0.29, "least_direct_gap_eV": 0.29, "magnetic_order": "ferrimagnetic", "net_spin_moment_μB_per_formula_unit": 0.5, "largest_atomic_spin_moment_μB": 0.99}, "measured": ["Measured at an unlisted temperature: a = 12.142 Å, b = 7.698 Å, c = 11.740 Å and β = 111.55° (Aitken et al., Inorganic Chemistry, 2001; COD 4317421). The relaxed volume is 4.5% larger. In the measured cell, the relaxed fractional coordinates put every atom within 0.21 Å of its measured place."], "notes_on_the_results": {"notes": ["Relaxed NaCeP₂Se₆: space group P2_1/c, 40 atoms in the primitive cell, 26.65 Å³ per atom, 4.35 g/cm³", "Neighbours: Na has 7 Se at 3.12 to 3.42 Å [1 more Se at 3.95 Å]. Ce has 9 Se at 3.06 to 3.42 Å. P1 and P2 have 3 Se at 2.19 to 2.23 Å and 1 P at 2.26 Å. Se1 and Se3 have 1 P at 2.19 to 2.20 Å, 2 Na at 3.12 to 3.39 Å and 1 Ce at 3.10 to 3.42 Å. Se2 has 1 P at 2.20 Å, 1 Ce at 3.06 Å and 1 Na at 3.40 Å. Se4 and Se5 have 1 P at 2.21 to 2.22 Å, 1 Na at 3.12 to 3.42 Å and 2 Ce at 3.13 to 3.35 Å. Se6 has 1 P at 2.23 Å and 2 Ce at 3.14 and 3.15 Å. The shortest Ce–P distance is 3.76 Å and Na–P 3.82 Å.", "Formation energy: −0.760 eV per atom, from bcc Na (space group Im-3m), fcc Ce (space group Fm-3m), black P (space group Cmce; measured enthalpies usually start from red P or else from white P, which lies higher) and trigonal Se (space group P3_121).", "Magnetism: undecided, since the lowest states are too close to rank with confidence. One has opposed spins and no net moment, and the results here are for another, which is ferrimagnetic, with a net moment of 0.50 μB per formula unit (μ₀M = 0.022 T). Spins are opposed in half of the Ce–Ce pairs at 5.29 Å and in half at 5.82 Å. The pairs that Se bridges at over 140° are Ce–Se–Ce at 6.32 Å (155°), half opposed. The moments within atomic spheres, whose radii are about 0.4 of each atom's shortest bond and so grow with it, are Ce 0.99 and −0.99 μB.", "No state is clearly lower than this one, of those found from 14 collinear starts. On the structure relaxed from parallel spins, rougher runs with fewer k-points give the states these energies in meV per Ce, by the share of Ce–Ce pairs that are opposed: parallel, 0; none at 5.29 Å, none at 5.82 Å, none at 6.32 Å and all at 8.24 Å, 0.0; none at 5.29 Å, half at 5.82 Å, half at 6.32 Å and all at 8.24 Å, +0.3; none at 5.29 Å, half at 5.82 Å, half at 6.32 Å and none at 8.24 Å, +0.4; all at 5.29 Å, none at 5.82 Å, all at 6.32 Å and none at 8.24 Å, +0.4; this order (half at 5.29 Å, half at 5.82 Å, half at 6.32 Å and half at 8.24 Å), +0.5. With the full k-points, and relaxed only where that promised a gain, this state lies 8.0 meV per Ce below parallel spins. Relaxing this order promised next to no gain, so its structure is the one to which the parallel start relaxed. The list leaves out further states, from +0.5 up.", "Band gap (PBE): 0.29 eV, direct, at the zone-boundary point k = (0, 0.5, 0). Both edges belong to the majority spin. The valence bands are as high at the zone-boundary point k = (0.5, 0, 0), to within 0.01 eV. Here k is in the reciprocal axes of the conventional cell."], "on_the_method": {"caveats": ["Its ground state is ferrimagnetic by opposed spins, unequal in size or number, on sites that are all alike in the starting structure."]}}, "run_times": {"this_calculation": ["The learned potential PET-MAD, first guess at the structure, which DFT may not use (40 atoms): 13 s on 4 vCPUs (Intel Xeon).", "PBE single point, 16 runs (spin-polarised): from 68 s (40 atoms, 18 k-points, light settings) to 37 min (80 atoms, 8 k-points, light settings) on 16 vCPUs, summing to 3.8 h.", "PBE single point, 7 runs (spin-polarised): from 7.7 min (40 atoms, 64 k-points) to 32 min (40 atoms, 48 k-points) on 32 vCPUs, summing to 2.3 h.", "PBE single point (40 atoms, 18 k-points, light settings): 77 s on 4 vCPUs (Intel Xeon).", "PBE relaxation, with its SCF unconverged (40 atoms, 24 k-points, spin-polarised): 8.7 min on 16 vCPUs (Intel Xeon).", "PBE relaxation (40 atoms, 24 k-points, spin-polarised, 9 steps): 28 min on 32 vCPUs (AMD EPYC).", "PBE single point, with its SCF unconverged, 4 runs (spin-polarised): from 6.0 min (80 atoms, 9 k-points, light settings) to 20 min (40 atoms, 48 k-points) on 16 vCPUs, summing to 54 min.", "PBE single point with band energies, with its SCF unconverged, 2 runs (40 atoms, 48 k-points, spin-polarised): 20 min (bands at 95 k-points) and 28 min (bands at 51 k-points) on 16 vCPUs (AMD EPYC).", "PBE single point with band energies, 2 runs (40 atoms, 48 k-points, spin-polarised): 25 min (bands at 95 k-points) and 43 min (bands at 51 k-points) on 16 vCPUs (AMD EPYC).", "Together these used 199 vCPU-hours."]}}